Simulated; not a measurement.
{"material": "amorphous Si₅₅Ca₂₀Zr₁₇B₈ oxide", "nominal_atomic_percent": {"B": 2.9, "Ca": 7.25, "O": 63.77, "Si": 19.93, "Zr": 6.16}, "how_its_cells_were_made": "The learned potential PET-MAD-S 1.6 cooled 6 melts of about 100 atoms (starting temperature 3800 to 4400 K) at 100 to 120 K/ps, with its pressure corrected to DFT's, to 45% of their starting temperature, and then to 300 K in a few ps. VASP, in r²SCAN+rVV10 without spin, then relaxed each glass's atoms and volume at 0 K. Springs kept the hot anions from pairing. So fast a quench leaves more disorder than a real glass has, and the composition may really crystallise or unmix.", "cell": "Number 6 of 6. One cell's values scatter about the glass's.", "atoms_in_the_cell": {"B": 4, "Ca": 7, "O": 65, "Si": 20, "Zr": 6}, "structure": {"method": "A learned potential's quench, last relaxed in r²SCAN+rVV10 by our DFT code.", "cubic_cell_side_angstrom": 11.029, "positions_angstrom": {"B": [[0.73, 6.87, 4.12], [9.68, 3.9, 1.88], [10.81, 0.29, 3.7], [5.43, 1.02, 6.38]], "Ca": [[3.34, 10.24, 8.18], [2.93, 5.71, 7.24], [5.94, 4.76, 5.66], [6.5, 3.32, 1.74], [10.95, 8.02, 8.09], [0.01, 6.53, 0.91], [6.37, 9.1, 5.74]], "O": [[4.14, 7.16, 2.77], [5.18, 8.7, 0.86], [2.63, 2.19, 6.1], [3.13, 9.57, 2.3], [5.56, 2.31, 5.94], [5.47, 0.18, 5.24], [0.55, 4.24, 10.64], [5.71, 4.68, 10.65], [1.83, 0.99, 9.02], [7.43, 3.94, 8.91], [8.36, 7.92, 10.89], [8.61, 8.97, 8.4], [1.68, 7.97, 0.3], [0.72, 0.85, 2.91], [2.01, 9.47, 5.21], [9.57, 6.33, 7.2], [3.71, 4.43, 4.98], [8.88, 3.29, 0.98], [9.85, 1.01, 4.32], [6.26, 8.5, 9.44], [5.11, 2.7, 9.04], [2.08, 8.04, 7.34], [5.1, 5.06, 7.9], [2.04, 6.17, 9.35], [3.64, 8.45, 9.66], [6.02, 0.72, 2.67], [8.09, 1.0, 8.89], [7.68, 9.86, 1.47], [0.09, 7.64, 5.08], [5.68, 9.22, 3.26], [10.64, 6.48, 9.67], [8.0, 4.73, 6.62], [10.51, 1.52, 10.16], [1.8, 5.13, 1.65], [1.12, 5.61, 4.36], [4.3, 9.08, 6.5], [9.49, 5.26, 2.06], [1.1, 4.3, 8.01], [1.19, 7.47, 2.95], [3.22, 3.98, 10.73], [7.85, 10.35, 3.97], [9.2, 5.99, 4.47], [7.74, 6.4, 8.91], [1.16, 10.77, 0.34], [8.14, 0.22, 6.28], [7.21, 7.05, 5.78], [4.87, 10.61, 10.09], [10.61, 3.25, 2.63], [10.59, 9.76, 6.43], [8.13, 7.41, 2.44], [4.45, 4.56, 1.98], [10.21, 8.74, 1.44], [1.67, 2.49, 1.19], [10.63, 1.49, 7.25], [7.01, 2.02, 10.94], [1.93, 3.03, 3.76], [9.76, 4.28, 8.91], [7.38, 1.92, 4.28], [4.35, 2.2, 3.78], [10.96, 9.95, 3.78], [7.1, 4.94, 3.25], [5.29, 0.46, 7.59], [10.99, 10.2, 9.08], [3.9, 6.48, 0.13], [3.26, 6.97, 5.25]], "Si": [[0.96, 2.44, 2.63], [4.32, 4.96, 0.44], [5.77, 4.18, 9.06], [4.45, 8.64, 2.32], [6.78, 10.31, 2.74], [8.62, 8.51, 1.33], [7.8, 7.95, 9.37], [2.97, 8.36, 6.01], [0.31, 5.09, 9.26], [8.55, 6.18, 5.93], [8.33, 0.68, 4.77], [5.03, 9.02, 10.34], [0.4, 9.22, 5.2], [5.74, 1.46, 4.23], [2.73, 7.23, 10.34], [1.85, 3.96, 0.54], [8.53, 5.15, 8.17], [0.61, 0.35, 9.99], [8.34, 5.92, 3.08], [3.21, 2.89, 4.74]], "Zr": [[1.26, 2.32, 7.59], [2.94, 5.73, 3.4], [6.09, 1.06, 9.45], [9.45, 10.88, 7.81], [8.79, 2.59, 10.08], [1.22, 9.37, 1.75]]}}, "density": {"method": "The volume that VASP's r²SCAN+rVV10 gave after the learned potential's quench.", "known_error": "It was 4% from the measured density (root mean square) in 45 oxide glasses and dense films.", "g_per_cm3": 3.06}, "thermal_conductivity": {"method": "Calculated by the harmonic theory of Allen and Feldman, in r²SCAN+rVV10 without spin, by our plane-wave PAW DFT code. That relaxed the cell's atoms again at its volume, to 0.003 eV/Å, and found its force constants by perturbation theory, at 500 eV and Γ. They were interpolated to 4×4×4 wavevectors, with the long-ranged forces of the Born charges. A mode's diffusivity sums its couplings to the others by the heat flux, and we gave that sum's delta function a Gaussian's standard deviation of 1.3 meV, which is four spacings of the lower half of the modes. The modes have Bose–Einstein statistics, and the structure is frozen at every temperature. Anharmonicity, the long free paths of sound waves, any electrons' heat and a film's interfaces are left out.", "known_error": "It usually reads low, and it failed its check on films. For about 55 bulk oxide glasses at room temperature, it gave a median 0.8 of the measured value, and 0.65 to 1.1 for eight in ten. About a quarter of those were measured as diffusivities, which we multiplied by our own heat capacities. For 19 oxide and nitride films the median was 0.8 too, but that range was 0.5 to 1.6, and it predicted the changes between one laboratory's films no better than assuming none. In–Zn and In–Ga–Zn oxides read 0.45 to 0.75, and no oxide of Hf or Zr could be checked. Other temperatures are nearly unchecked, and the cold values can be much lower still, as Si₃N₄'s was at 100 K.", "at_300_k_w_per_m_k": 0.803, "along_x_y_and_z_at_300_k_w_per_m_k": [0.82, 0.775, 0.814], "by_temperature_w_per_m_k": {"100 K": 0.44, "150 K": 0.587, "200 K": 0.684, "250 K": 0.752, "300 K": 0.803, "400 K": 0.872, "500 K": 0.915, "600 K": 0.943}}, "dielectric_response": {"method": "Perturbation theory in r²SCAN+rVV10 by our DFT code, on a shifted 2×2×2 mesh, with the ions' part from the harmonic modes at Γ. One soft mode can dominate that part in a cell.", "known_error": "These weren't themselves checked against measurements. In 356 oxide cells both constants were a median 2% above those of a method in VASP, whose static constant erred by about 25% against measured oxides. That one was 1.6 to 1.8 times too high for five of nine films with much La or Zr, and only 0.4 to 0.6 of the four highest measured constants, those of Nb₂O₅, SrTa₂O₆, LaLuO₃ and a bismuth borate.", "electronic_dielectric_constant": 2.8, "static_dielectric_constant": 9.76, "mean_born_charges_e": {"B": 2.18, "Ca": 2.43, "O": -1.85, "Si": 3.33, "Zr": 4.62}}, "run_times": ["r²SCAN+rVV10 relaxation, perturbation theory with a field and Allen–Feldman sums in our DFT code (102 atoms): 474 s on 16 vCPUs (AMD EPYC)."]}